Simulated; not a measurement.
{"formula": "LiAgRuCl6", "space_group": "P-31c", "property": "altermagnetism and spin splitting", "method": {"name": "r²SCAN", "program": "dft", "known_error": "Its classing of a given order agreed with a second analysis for all 137 antiferromagnets in our tests, so it is as sure as the calculated order and structure."}, "notes": ["These values belong to the calculated collinear order, which may well not be the real one, and another order would have others.", "The remaining notes are on the crystal's structure and ground state.", "r²SCAN can choose the wrong magnetic order, or give one to a crystal that really has none."], "caution": "The crystal's structure or ground state is in some doubt; see the notes after the results.", "structure": {"cell": {"a": 6.26, "c": 11.584}, "sites": [["Li", "2c", "1/3", "2/3", 0.25], ["Ag", "2b", 0, 0, 0], ["Ru", "2d", "2/3", "1/3", 0.25], ["Cl", "12i", 0.0214, 0.3673, 0.6333]], "relaxed_in": "r²SCAN", "starting_structure": "a calculated one from the Alexandria database"}, "values": {"is_altermagnet": false, "largest_spin_moment_within_a_sphere_μB": 1.27}, "ground_state": {"method": "r²SCAN", "program": "dft", "energy_above_hull_meV_per_atom": 1, "magnetic_order": "antiferromagnetic"}, "notes_on_the_results": {"notes": ["In the calculated order, spins are parallel out to 6.26 Å, and opposed in all of the Ru–Ru pairs at 6.83 Å and in all at 9.26 Å. The real crystal's pattern can be another.", "It isn't an altermagnet, since an inversion takes one spin's atoms to the other's, which makes the two spins' bands the same at every k-point. None of the orders that were searched is one.", "The remaining notes are on the crystal's structure and ground state.", "The pattern of the opposed spins is in doubt, since the order that was lowest in rougher runs seems to lack a change of structure by which the ground state gained.", "A distortion to a lower symmetry strains the crystal by up to 0.4% and shifts atoms by up to 0.03 Å, which is averaged out in the structure that is given.", "Without a U, the gap in r²SCAN of a compound with moments on an open d shell can be several times too narrow.", "The ground state leaves out spin–orbit coupling, which is strong on Ru, and can change or remove the moments, and with them the order and any gap."]}}